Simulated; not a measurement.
{"formula": "SrPtGe", "space_group": "P2_13", "property": "Seebeck coefficient against doping and temperature", "of": {"carriers": "electrons"}, "method": {"name": "Boltzmann equation at a constant relaxation time, on r²SCAN's bands with spin–orbit coupling", "program": "The DFT code and BoltzTraP2 26.3.1", "known_error": "In our tests on six undoped semimetals at 300 K, it had the wrong sign in four, and missed the measured coefficients by 9 to 177 μV/K. In later tests with the DFT code on ScAs and WSi₂, whose bands overlap by over 1 eV, it had the right signs, and missed their small coefficients by up to 7 μV/K. Our only test on a doped crystal whose bands overlap by over 0.1 eV in r²SCAN was Cu₃SbSe₄, which is really a semiconductor, and there it missed measured coefficients by up to 340 μV/K."}, "notes": ["Each mass is that of one parabolic band with as many electrons and the same conductivity or Seebeck coefficient. Those are of the electrons alone, and count the undoped crystal's own among them.", "While one sign of carrier conducts, the coefficient depends on how the relaxation time changes with energy, and not on its length. The second set of values has scattering in proportion to the density of states, which in doped crystals missed measurements by more, nearly always falling short, and sometimes had the wrong sign. Among undoped semimetals it had the measured sign in CoSi, NbP, NbAs, TaAs and ScAs, but on r²SCAN's bands not in Fe₂VAl.", "Doping only moves the Fermi level in the static crystal's bands, which is crude at 10²¹ per cm³. Phonon drag and polarons are left out, and whether the crystal can be so doped or so heated isn't calculated."], "caution": "Some of these results are doubtful; see the notes after them.", "values": {"net_doping_per_cm3": [1e+18, 1e+19, 1e+20, 1e+21], "seebeck_coefficient_microvolt_per_K": {"300 K": [7, 7, 7, 6], "600 K": [14, 14, 14, 13], "900 K": [21, 21, 21, 20]}, "seebeck_coefficient_with_scattering_by_density_of_states_microvolt_per_K": {"300 K": [0, 0, 0, 5], "600 K": [1, 1, 2, 10], "900 K": [3, 3, 4, 17]}, "conductivity_over_relaxation_time_1e18_per_ohm_m_s": {"300 K": [140, 140, 140, 120], "600 K": [140, 140, 140, 120], "900 K": [140, 140, 140, 120]}, "undoped_seebeck_coefficient_microvolt_per_K": {"300 K": 7, "600 K": 14, "900 K": 21}, "undoped_seebeck_coefficient_with_scattering_by_density_of_states_microvolt_per_K": {"300 K": 0, "600 K": 1, "900 K": 3}, "undoped_conductivity_over_relaxation_time_1e18_per_ohm_m_s": {"300 K": 140, "600 K": 140, "900 K": 140}, "undoped_carriers_of_each_sign_per_cm3": {"300 K": 1.2e+21, "600 K": 1.2e+21, "900 K": 1.2e+21}, "fermi_level_above_the_conduction_band_bottom_eV": {"300 K": [0.44, 0.44, 0.46, 0.58], "600 K": [0.45, 0.45, 0.46, 0.58], "900 K": [0.45, 0.45, 0.46, 0.58]}, "conductivity_mass_in_electron_masses": {"300 K": [0.63, 0.63, 0.64, 0.71], "600 K": [0.65, 0.65, 0.65, 0.73], "900 K": [0.67, 0.67, 0.68, 0.77]}, "seebeck_mass_in_electron_masses": {"300 K": [0.54, 0.54, 0.53, 0.46], "600 K": [0.54, 0.54, 0.53, 0.44], "900 K": [0.53, 0.53, 0.52, 0.43]}, "overlap_of_these_bands_eV": 1.28}, "structure": {"cell": {"a": 6.627}, "sites": [["Sr", "4a", 0.1176, 0.1176, 0.1176], ["Pt", "4a", 0.8336, 0.8336, 0.8336], ["Ge", "4a", 0.4156, 0.4156, 0.4156]], "relaxed_in": "r²SCAN", "starting_structure": "a calculated one from the Materials Project"}, "ground_state": {"method": "r²SCAN", "program": "dft", "energy_above_hull_meV_per_atom": 0, "magnetic_order": "none"}, "notes_on_the_results": {"notes": ["The undoped crystal's own electrons and holes change the coefficient by 10 μV/K or more up to 10²¹ per cm³ at 300 K, up to 10²¹ at 600 K and up to 10²¹ at 900 K, and the second set's often at heavier doping and lower temperature too. Those values, of which some even have their sign reversed, hang on the overlap, and on giving electrons and holes the same relaxation time. HSE06 gives these bands no gap.", "The bands have an overlap of 1.28 eV, against an overlap of 1.13 eV without spin–orbit coupling. A narrow gap or an overlap can change much with the method, and these results with it.", "Within 0.3 eV of their bottom, the conduction bands have minima at a point near k = (0.12, 0.12, 0) (12 valleys, in one spin–orbit branch) and at Γ (one valley, 0.01 eV higher). Here k is in the reciprocal axes of the conventional cell. Valleys with a barrier of under 15 meV between them count as one. Where the coupling parts the spins, a valley that is named for a point may lie beside it.", "BoltzTraP2 interpolated the bands from 563 k-points that symmetry leaves distinct, and misses further points in and around the overlap by about 4 meV.", "If the real crystal has a gap, even HSE06 may leave it too narrow or closed, since the structure was relaxed without one, which can move the bonds that set it.", "The undoped values hang on the overlap, and the coefficient above all on the assumption that electrons and holes have the same relaxation time.", "No doping that was calculated gives the coefficient the carriers' own sign, so they have no power factor."]}, "run_times": {"this_property": ["r²SCAN+SOC single point with band energies, 6 runs (12 atoms, 250 k-points): from 33 s (bands at 15 k-points) to 2.3 min (bands at 123 k-points) on 16 vCPUs (AMD EPYC), summing to 10 min.", "BoltzTraP2, band interpolation and Boltzmann transport (12 atoms, 26 bands, 563 irreducible k-points): 10 s on 4 vCPUs (AMD EPYC).", "BoltzTraP2, band interpolation and search for valleys (12 atoms, 26 bands, 563 irreducible k-points): 7 s on 4 vCPUs (AMD EPYC).", "Together these used 2.7 vCPU-hours."]}}